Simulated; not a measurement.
{"formula": "MgSb4Se7", "space_group": "C2/m", "property": "electronic permittivity and Born charges", "method": {"name": "HSE06 perturbation theory, with the ions held, on the structure from r²SCAN+rVV10", "program": "dft", "known_error": "In our tests of HSE06 on 19 crystals without moments, the electronic permittivity was typically 2% from the measured one, and at worst 35% too low."}, "notes": ["The values leave out spin–orbit coupling.", "The remaining notes are on the crystal's structure and ground state.", "Without spin–orbit coupling, a narrow gap in r²SCAN+rVV10 of a compound of Sb, Te, Hg or Tl can be too wide as well as too narrow.", "With spin–orbit coupling a gap in r²SCAN+rVV10 is usually too narrow, so it needn't be nearer the real one than the gap without."], "caution": "Some of these results are doubtful; see the notes after them.", "values": {"electronic_permittivity": null, "refractive_index": null, "principal_refractive_indices": null, "birefringence": null, "reflectance_below_the_gap": null, "electronic_polarisability_Å3_per_formula_unit": null, "electronic_permittivity_tensor": null, "born_charges_e": null}, "structure": {"cell": {"a": 13.326, "b": 4.019, "c": 12.478, "beta": 105.13}, "sites": [["Mg", "2a", 0, 0, 0], ["Sb", "4i", 0.1251, 0, 0.4384], ["Sb", "4i", 0.3304, 0, 0.155], ["Se", "2d", 0, 0.5, 0.5], ["Se", "4i", 0.0262, 0, 0.7974], ["Se", "4i", 0.2599, 0, 0.6401], ["Se", "4i", 0.3503, 0, 0.9516]], "relaxed_in": "r²SCAN+rVV10", "starting_structure": "a calculated one, made by putting other elements into a structure from the Materials Project or the Crystallography Open Database and relaxing it with the learned potential PET-OMat"}, "ground_state": {"method": "r²SCAN+rVV10", "program": "dft", "energy_above_hull_meV_per_atom": 13, "magnetic_order": "none"}, "notes_on_the_results": {"notes": ["The numbers that follow are only as calculated, and are too unsure to count as results. The response to a field didn't converge with the k-points of our usual mesh, and no finer one was run.", "Electronic permittivity ε∞, with the ions held: 18.67 along b, and from 9.94 to 14.14 in the plane of a and c, with a mean of 14.25. Well below the gap and above the vibrations, the mean gives a refractive index of 3.775, and the birefringence is 1.168.", "Born charges in e, as means over directions, with their range over an element's sites: Mg +2.63, Sb +4.15 to +7.11, Se −5.67 to −2.73.", "Where the gap without exact exchange is narrow or closed, as it is here, HSE06's electronic permittivity can be far off.", "The structure's stability wasn't tested in HSE06. In r²SCAN+rVV10 a vibration at Γ is imaginary, at 41i cm⁻¹."]}, "run_times": {"this_property": ["HSE06 single point (12 atoms, 36 k-points): 39 s on 16 vCPUs (Intel Xeon).", "HSE06 DFPT permittivity and Born charges with their ground state (12 atoms, 36 k-points): 19 min on 32 vCPUs (Intel Xeon).", "Together these used 10 vCPU-hours."]}}